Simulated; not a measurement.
{"formula": "Ca3AlN3", "space_group": "P2_1/c", "property": "point defect", "of": {"defect": "Al on N's site", "site": ["N", "4e", 0.3397, 0.0685, 0.6762]}, "method": {"name": "r²SCAN supercell at one k-point, searched from several starting structures in PBEsol, corrected for its size, and set against HSE06's band edges", "program": "VASP 6.6.1, with our DFT code for the band edges and the permittivity, and pydefect 0.10.1 for the correction"}, "notes": ["The remaining notes are on the crystal's structure and ground state.", "The gap in r²SCAN is typically 20 to 30% too narrow, by our tests."], "caution": "Some of these results are doubtful; see the notes after them.", "values": {"host_band_gap_eV": 3.64, "stable_charges": null, "transition_levels": [{"charges": "+4/+3", "above_valence_band_eV": 1.56, "below_conduction_band_eV": 2.08}, {"charges": "+3/+1", "above_valence_band_eV": 2.22, "below_conduction_band_eV": 1.42}, {"charges": "+1/0", "above_valence_band_eV": null, "below_conduction_band_eV": null}, {"charges": "0/-1", "above_valence_band_eV": null, "below_conduction_band_eV": null}, {"charges": "-1/-2", "above_valence_band_eV": 2.94, "below_conduction_band_eV": 0.7}], "formation_energy_with_fermi_level_at_valence_band_top_eV": {"+4": -1.23, "+3": 0.33, "+2": 2.59, "+1": 4.76, "0": null, "-1": 9.6, "-2": 12.54}, "formation_energy_with_fermi_level_in_mid_gap_eV": 5.79, "growth_for_these_energies": {"favours_the_defect": "most", "chemical_potentials_from_elements_at_0_K_eV": {"Al": -1.91, "N": -1.68}, "in_equilibrium_with": ["solid Ca₃Al₂N₄ from the Materials Project", "solid Ca₂N from the Materials Project"]}, "opposite_growth": {"chemical_potentials_from_elements_at_0_K_eV": {"Al": -2.67, "N": -1.03}, "in_equilibrium_with": ["N₂ gas at 1000 K and 1 bar", "solid Ca₃N₂ from the Materials Project"], "adds_to_formation_energy_eV": 1.41}, "unpaired_electrons": {"+4": 0, "+3": 1, "+1": 1, "0": 0, "-1": 1, "-2": 0}, "capture_of_a_carrier": {"charge_before": 4, "captures": "electron", "zero_phonon_line_eV": 2.08, "relaxation_energy_eV": 0.62, "mean_phonon_energy_meV": 55, "huang_rhys_factor": 11.4, "classical_barrier_to_nonradiative_capture_eV": 0.84, "emission_peak_if_radiative_eV": 1.45, "emission_width_at_300_K_eV": 0.49}}, "structure": {"cell": {"a": 6.854, "b": 6.099, "c": 9.761, "beta": 93.83}, "sites": [["Ca", "4e", 0.076, 0.1419, 0.1495], ["Ca", "4e", 0.3529, 0.7175, 0.8047], ["Ca", "4e", 0.3729, 0.2069, 0.9238], ["Al", "4e", 0.1601, 0.5904, 0.0601], ["N", "4e", 0.1033, 0.0389, 0.3823], ["N", "4e", 0.2585, 0.6242, 0.5288], ["N", "4e", 0.3397, 0.0685, 0.6762]], "relaxed_in": "r²SCAN", "starting_structure": "a calculated one from the Materials Project"}, "ground_state": {"method": "r²SCAN", "program": "our DFT code", "energy_above_hull_meV_per_atom": 0, "magnetic_order": "none"}, "notes_on_the_results": {"notes": ["Charges from +4 to −2 were calculated, in a supercell of 112 atoms whose images lie 12.2 Å apart. There, at one mean-value k-point, away from Γ, VASP relaxed 25 defect structures with PBEsol, and then, with r²SCAN, the best at each charge that the defect held. A relaxation stops, often at its first step in the second functional, once it is predicted to gain under 4 meV more in the first or 8 meV in the second, and that gain is counted. One that runs out of steps may have up to 50 meV left. The size correction (after Kumagai and Oba) uses a static permittivity of 15 to 22 by axis. Of three sites it is on the one that is lowest at a charge of −2, by 0.06 and 0.79 eV in PBEsol. Its other charges were started only there, and on another site its levels may differ.", "Aligned by the mean electrostatic potential, HSE06's valence-band top lies 0.52 eV below r²SCAN's, and its conduction-band bottom 0.01 eV above r²SCAN's, whose gap is 3.10 eV with the supercell's settings. Unless it is said below, a deep level stays put while those edges move, so its depth changes by that edge's shift.", "The level (+3/+1) takes more than one electron at once, but there the charge +2 lies 0.05 eV higher, so near that a negative U isn't shown.", "At a charge of −2, it has 1 Al at 2.34 Å and 6 Ca at 2.59 to 3.06 Å, where N had 1 Al at 1.88 Å and 6 Ca at 2.29 to 3.16 Å, and lies 0.3 Å off the site. At a charge of −1, with one unpaired electron, it has 1 Al at 2.38 Å and 6 Ca at 2.63 to 3.12 Å, where N had 1 Al at 1.88 Å and 6 Ca at 2.29 to 3.16 Å, and lies 0.3 Å off the site. At a charge of +1, with one unpaired electron, it has 1 N at 2.03 Å and 1 Ca at 2.65 Å, where N had 1 Al at 1.88 Å and 4 Ca at 2.29 to 2.56 Å (of which 3 Ca are now 2.80 to 3.07 Å away and 1 Al is now 2.53 Å away), and lies 1.2 Å off the site, and one Ca atom has moved 1.1 Å away from the defect's site. At a charge of +3, with one unpaired electron and 39% of the atoms' spin on one Al, one N and one Ca, it has 2 N at 1.89 to 1.92 Å and 1 Ca at 2.74 Å, where N had 1 Al at 1.88 Å and 4 Ca at 2.29 to 2.56 Å (of which 3 Ca are now 2.77 to 3.41 Å away and 1 Al is now 2.52 Å away), and lies 1.6 Å off the site, and one Ca atom has moved 1.3 Å away from the defect's site. At a charge of +4, it has 2 N at 1.84 to 1.87 Å, where N had 1 Al at 1.88 Å and 4 Ca at 2.29 to 2.56 Å (of which 4 Ca are now 2.76 to 3.51 Å away and 1 Al is now 2.57 Å away), and lies 1.7 Å off the site, and one Ca atom has moved 1.4 Å away from the defect's site.", "At a charge of +4 the defect can capture an electron from the conduction-band bottom, which frees 2.08 eV. The atoms then move, by 2.4 amu^½ Å in mass-weighted distance, and give 0.62 eV to phonons, so the emission peaks at 1.45 eV. Of that relaxation, 0.22 eV is the correction for the cell's size, mostly for the ions' polarisation beyond it. The motion and its forces are only those within the cell. By the forces that set off that motion, the phonons' mean energy is 55 meV, and so the Huang–Rhys factor is 11. That makes the band 0.44 eV wide at half its height in the cold, and 0.49 eV at 300 K. The two states' parabolas cross 0.84 eV up, which is the classical barrier to capture without light. Any error in HSE06's gap passes into these energies. Stiff modes rule the phonons' mean energy, so the Huang–Rhys factor is a lower bound. In our tests in GaN, this method's emission peaks were 0.15 to 0.9 eV too low.", "The closed shell at a charge of 0 came out unstable beside a stable open one, from whose structure it wasn't started. So a lower form or spin of it may have been missed, and its energy and levels aren't settled. A separate search, for the crystal's doping limits, found this defect lower, with a formation energy at the valence-band top of −2.60 eV at a charge of +6, −2.32 eV at +5 and −1.49 eV at +4, though perhaps on another site. So a stable charge or a level may be missing or wrong here.", "These numbers aren't settled, and are only for information. The charges that came out stable are +4, +3, +1, −1 and −2. With the Fermi level at the valence-band top, the formation energy came out at 7.30 eV at a charge of 0. Counted from the valence-band top, the runs put the level (+1/−1) at 2.42 eV.", "N₂ is taken as no richer than at 1000 K and 1 bar, and all else is at 0 K. With the Fermi level less than 0.31 eV above the valence-band top its energy is below zero, so it would form until it had pushed the Fermi level back.", "The size correction reaches 1.8 eV, so the energy at a charge of +4 is less sure. Its structure at a charge of 0 isn't described here, and may differ by bonds that are broken or made. No charge more positive than +4 was calculated, though it may reach one, so a level may be missing, and the formation energy too high. Only the nearest neighbours are listed, so longer bonds may be left out. HSE06 often makes so wide a gap too narrow, by a few tenths of an eV or, in the widest, by over 2 eV, so levels may lie further from one edge or both than is given, and one just inside the true gap may be missed. The edges' error also passes into the formation energies of charged states, and of those with a shallow or localised carrier."], "on_the_method": {"known_error": "This sort of defect wasn't checked systematically, but donors' levels deeper than 0.1 eV were 0.4 eV from measured ones on average, and anion vacancies' 0.6 eV; formation energies were 0.5 eV off for Schottky and Frenkel pairs, nearly all in halides, and a like calculation of neutral oxygen vacancies was 0.8 eV off."}}, "run_times": {"this_property": ["Our DFT code, r²SCAN single point (28 atoms, 24 k-points): 16 s on 4 vCPUs (AMD EPYC).", "Our DFT code, HSE06 single point with band energies (28 atoms, 18 k-points, bands at 6 k-points): 2.1 min on 16 vCPUs (AMD EPYC).", "Our DFT code, r²SCAN single point with band energies (28 atoms, 48 k-points, bands at 4 k-points): 11 s on 16 vCPUs (AMD EPYC).", "Our DFT code, r²SCAN DFPT Γ-point phonons, permittivity and Born charges with their ground state (28 atoms, 24 k-points, further k-points of its own for the field's response): 81 s on 16 vCPUs (AMD EPYC).", "pydefect, finite-size charge corrections, 30 runs: 2 to 4 s each on 4 vCPUs, summing to 68 s.", "Its runs, timed or not, include those on the perfect crystal, and any on an element, but not those behind its hull of competing phases."]}}